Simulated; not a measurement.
{"formula": "SnTaV2O8", "space_group": "Cmmm", "property": "orbital make-up of the electronic states", "method": {"name": "r²SCAN+U (U = 1 eV on V), with Löwdin's projections of the states", "program": "our DFT code", "known_error": "In our tests on eleven compounds of Cr to Ni, VASP's U, which acts on other orbitals than our DFT code's, gave the d states 1 to 9 points more of the valence edge, in one made the lowest empty state another band's, and moved the d states' centre up by up to 0.4 eV and the anion's p down by up to 0.6 in the five where those were compared, while another choice of orbitals often changes a share by 10 to 60% of itself."}, "notes": ["Our DFT code projects the states on free atoms' orbitals, made orthogonal by Löwdin's method, and our own script averages over energy, so counts and shares are approximate.", "A shell's centre is the mean energy of the middle 80% of its filled states, over all its element's atoms, and its marks are the means around their 10% and 90% points. Its count includes its share of the bonds, so a formally empty shell has one too.", "What a shell has below the lowest energy that is counted, as in the 2s bands of N, O and F, is left out, so its count can be short.", "Energies are from the Fermi level, and states are counted down to −12 eV, or −17 for Sn 5s. A shell may have gaps between its marks, so its centre is a mean and needn't be a level. Weight in a distant band can pull a mark far out, and the centre too.", "The U lowers the filled states of the shell that it acts on and raises the empty ones, so these figures depend on its size.", "Densities of states are of both spins, and are converged to about 5%, except beside narrow peaks and in dips. Those at the Fermi level are averaged over about 0.1 eV, so beside a steep edge they take in its tail.", "The rest of the states lies in shells that aren't named, such as most elements' outer s, or in no orbital, as between the atoms. Most metals' empty p shells aren't projected on, so their neighbours' counts and shares take in part of that weight.", "These states are calculated without spin–orbit coupling, which would split Sn 5p and Ta 5d.", "The remaining notes are on the crystal's structure and ground state.", "r²SCAN+U can choose the wrong magnetic order, or give one to a crystal that really has none."], "caution": "The crystal's structure or ground state is in some doubt; see the notes after the results.", "values": {"filled_shells": {"Sn 5s": {"electrons_per_atom": 0.6, "centre_eV": -8.44, "lower_mark_eV": -9.0, "upper_mark_eV": -5.0}, "Sn 5p": {"electrons_per_atom": 0.8, "centre_eV": -6.12, "lower_mark_eV": -7.3, "upper_mark_eV": -3.9}, "Ta 5d": {"electrons_per_atom": 2.2, "centre_eV": -5.88, "lower_mark_eV": -7.5, "upper_mark_eV": -3.6}, "V 3d": {"electrons_per_atom": 3.0, "centre_eV": -3.15, "lower_mark_eV": -6.5, "upper_mark_eV": -0.4}, "O 2p": {"electrons_per_atom": 5.0, "centre_eV": -4.45, "lower_mark_eV": -6.9, "upper_mark_eV": -2.6}}, "states_at_the_fermi_level_per_eV_per_atom": 0.13, "mean_states_per_eV_per_atom_in_ranges_from_the_fermi_level": {"−1.5 to 0 eV": 0.17, "−0.3 to 0 eV": 0.22, "0 to 0.3 eV": 0.21, "0 to 1.5 eV": 0.17}, "shares_at_the_fermi_level_percent": {"V 3d": 73, "O 2p": 21, "Ta 5d": 2, "Sn 5p": 1, "Sn 5s": 1, "the rest": 2}, "states_at_the_fermi_level_per_eV_per_atom_of_its_element": {"Sn 5s": 0.01, "Sn 5p": 0.019, "Ta 5d": 0.036, "V 3d": 0.58, "O 2p": 0.041}}, "structure": {"cell": {"a": 6.481, "b": 6.553, "c": 6.221}, "sites": [["Sn", "2a", 0, 0, 0], ["Ta", "2d", 0, 0, 0.5], ["V", "4l", 0, 0.5, 0.2495], ["O", "4g", 0.3128, 0, 0], ["O", "4h", 0.3048, 0, 0.5], ["O", "8n", 0, 0.2011, 0.2598]], "relaxed_in": "r²SCAN+U (U = 1 eV on V)", "starting_structure": "a calculated one from the Alexandria database"}, "ground_state": {"method": "r²SCAN+U", "program": "our DFT code", "energy_above_hull_meV_per_atom": 49, "magnetic_order": "ferromagnetic"}, "notes_on_the_results": {"notes": ["Within 1.5 eV of the Fermi level the density of states, per eV and atom and averaged over about 0.1 eV, is highest (0.41) at −0.85 eV. It stays above half of that from −1.03 to −0.68 eV. Unaveraged, it is under 0.002, as in a gap or a very light band, from about −1.63 to −1.38 eV.", "The remaining notes are on the crystal's structure and ground state.", "The electrons with a U may settle in several states, and this is the lowest that a search found in this cell.", "The crystal comes out as a metal with its U, which suits insulators: a U favours moments, and an order of charges or orbitals that would open a gap can be missed."]}, "run_times": {"this_property": ["Our DFT code, r²SCAN+U single point with density of states (12 atoms, 384 k-points, 2,156-point k-mesh for the density of states, spin-polarised): 44 s on 16 vCPUs (AMD EPYC)."]}}